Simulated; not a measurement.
{"formula": "La6SnP4", "space_group": "Cmcm", "property": "Mössbauer parameters", "of": {"nucleus": "119Sn"}, "method": {"name": "r²SCAN+rVV10", "program": "dft", "known_error": "In our tests its isomer shifts missed 27 measured ones by 0.12 mm/s on average, and its splittings were typically a quarter off, and too large for tin(II)."}, "notes": ["The parameters are for atoms at rest. Velocities are for the γ ray of 23.87 keV. The splitting has the sign of eQVzz, for the excited level's tabulated quadrupole moment Q of −132 mb (Stone, IAEA, INDC(NDS)-0833, 2021).", "The hyperfine field rests on the calculated magnetic order, leaves out its orbital and dipolar parts, and isn't given as a value. At Sb in Pd₂MnSb it was 15% too large (Phys. Rev. C 13, OSTI 7362589).", "The isomer shift is against CaSnO₃ or SnO₂, from the density at the nucleus by a straight line that is fitted to the measured shifts of 27 sites. How well it ranks similar crystals hasn't been tested.", "Spin–orbit coupling is left out, which can move the gradients at and beside Sn. In our tests it moved some heavy elements' by next to nothing, and Bi's in Bi₂Se₃ by over half.", "The gradients are those of the magnetic state, whose order, uneven filling of the orbitals or slight distortion can give a site a gradient or an asymmetry that the structure's symmetry forbids.", "Where the asymmetry is near 1, the signs and Vzz's axis say little.", "The remaining notes are on the crystal's structure and ground state.", "r²SCAN+rVV10 can give a metal moments that are too large, or that the real one lacks, and can choose the wrong order."], "caution": "The crystal's structure or ground state is in some doubt; see the notes after the results.", "structure": {"cell": {"a": 4.307, "b": 14.048, "c": 21.86}, "sites": [["La", "4a", 0, 0, 0], ["La", "4c", 0, 0.1648, 0.25], ["La", "8f", 0, 0.2737, 0.5818], ["La", "8f", 0, 0.4572, 0.1595], ["Sn", "4c", 0, 0.8371, 0.25], ["P", "8f", 0, 0.0908, 0.1245], ["P", "8f", 0, 0.3621, 0.0416]], "relaxed_in": "r²SCAN+rVV10", "starting_structure": "a calculated one from the Alexandria database"}, "values": {"sites": {"Sn": {"isomer_shift_mm_per_s": 1.96, "quadrupole_splitting_mm_per_s": 0.2, "Vzz_1e21_V_per_m2": 2.12, "asymmetry": 0.99, "contact_hyperfine_field_T": null}}}, "ground_state": {"method": "r²SCAN+rVV10", "program": "dft", "energy_above_hull_meV_per_atom": 2, "magnetic_order": "ferromagnetic", "kind_of_order_is_decided_in_this_method": false}, "notes_on_the_results": {"notes": ["At Sn, a coarser mesh of k-points changes the quadrupole splitting by 0.02 mm/s.", "At Sn the asymmetry is so near 1 that the quadrupole splitting and Vzz have no sign.", "At Sn the calculation gives a contact hyperfine field of +2.5 T, counted as positive along the crystal's net spin moment.", "By Löwdin's projections, Sn's valence shell holds 1.44 s and 3.26 p electrons, of which the p orbital along the axis of Vzz holds 1.04 electrons, and the two across it 1.11 each on average. These counts move charge from anions to cations, so they compare only between sites with like neighbours, and to about 0.03 electron. In our tests an imbalance of under 0.2 electron followed the gradient poorly. In a few test crystals an s electron was worth about +3.6 mm/s of shift, and a p electron −0.4.", "The remaining notes are on the crystal's structure and ground state.", "The magnetic order is undecided, since a rougher run with opposed spins, which are slight within the atomic spheres, ended near or below parallel spins and wasn't followed up."]}, "run_times": {"this_property": ["r²SCAN+rVV10 single point with electric field gradients, 2 runs (22 atoms, spin-polarised): 1.7 min (160 k-points) and 2.5 min (300 k-points) on 16 vCPUs (AMD EPYC).", "r²SCAN+rVV10 single point (22 atoms, 160 k-points, spin-polarised): 2.6 min on 16 vCPUs (AMD EPYC).", "Together these used 1.8 vCPU-hours."]}}